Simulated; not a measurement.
{"formula": "LiMn2ZrSe6", "space_group": "P-3m1", "property": "electric field gradients and quadrupole couplings", "method": {"name": "r²SCAN+rVV10", "program": "dft", "known_error": "In our tests on 74 crystals, none a known magnet or with a U, 83 quadrupole couplings lay typically 10% from the measured ones, but small ones can be far off, and in four salts with nearly degenerate d orbitals Fe's Mössbauer splittings were mostly 1.6 to 3 times too large."}, "notes": ["The gradients are for atoms at rest. Vzz is the tensor's principal value of largest size. A coupling is the size of eQVzz/h, for the isotope's tabulated quadrupole moment Q (Stone, IAEA, INDC(NDS)-0833, 2021). A site's number counts its element's sites in the structure's order.", "The gradients are those of the magnetic state, whose order, uneven filling of the orbitals or slight distortion can give a site a gradient or an asymmetry that the structure's symmetry forbids. Where it makes a site's atoms differ, the largest is given. An NQR line leaves out the hyperfine field of that order, which would split it.", "The remaining notes are on the crystal's structure and ground state.", "Without a U, r²SCAN+rVV10 can turn an insulating sulfide or selenide with moments into a metal, as r²SCAN did GaV₄S₈ in our tests, though most such metals had no gap in HSE06 either.", "r²SCAN+rVV10 can give a metal moments that are too large, or that the real one lacks, and can choose the wrong order."], "caution": "Some of these results are doubtful; see the notes after them.", "values": {"sites": {"Li": {"Vzz_1e21_V_per_m2": 0.01}, "Mn": {"Vzz_1e21_V_per_m2": 0.24, "asymmetry": 0.0, "Vzz_axis": "along c", "isotope": "55Mn", "quadrupole_coupling_size_MHz": 1.95, "highest_NQR_line_MHz": 0.586}, "Zr": {"Vzz_1e21_V_per_m2": -3.05, "asymmetry": 0.0, "isotope": "91Zr", "quadrupole_coupling_size_MHz": 13.0, "highest_NQR_line_MHz": 3.9}, "Se1": {"Vzz_1e21_V_per_m2": 1.25, "asymmetry": 0.0}, "Se2": {"Vzz_1e21_V_per_m2": 2.08, "asymmetry": 0.0}, "Se3": {"Vzz_1e21_V_per_m2": -8.8, "asymmetry": 0.0}}}, "structure": {"cell": {"a": 3.69, "c": 18.175}, "sites": [["Li", "1a", 0, 0, 0], ["Mn", "2c", 0, 0, 0.1714], ["Zr", "1b", 0, 0, 0.5], ["Se", "2d", "1/3", "2/3", 0.0906], ["Se", "2d", "1/3", "2/3", 0.4113], ["Se", "2d", "1/3", "2/3", 0.7548]], "relaxed_in": "r²SCAN+rVV10", "starting_structure": "a calculated one, made by putting other elements into a structure from the Materials Project or the Crystallography Open Database and relaxing it with the learned potential PET-OMat"}, "ground_state": {"method": "r²SCAN+rVV10", "program": "dft", "energy_above_hull_meV_per_atom": 42, "magnetic_order": "ferromagnetic", "kind_of_order_is_decided_in_this_method": false}, "notes_on_the_results": {"notes": ["At Mn, a coarser mesh of k-points changes the gradient by 6%.", "By Löwdin's projections, Mn's d orbitals hold 5.38 electrons, and dxy + dx²−y² − (dxz + dyz)/2 − dz² is 0.00, with z along the axis of Vzz. These counts move charge from anions to cations, so they compare only between sites with like neighbours, and to about 0.03 electron. A positive imbalance makes Vzz more positive, but uneven p orbitals, which aren't counted, often outweigh it.", "At Li, Zr, Se1, Se2 and Se3, a coarser mesh of k-points may change the gradient by up to a quarter, or by 0.04 × 10²¹ V/m² where it is small.", "At Li the asymmetry comes out as 0.00, and 7Li's coupling and highest NQR line as 0.0084 and 0.0042 MHz. Only Vzz is given as a value, and it shows only that the gradient is near zero, since in a metal so small a one may be mostly the k-mesh's noise.", "The remaining notes are on the crystal's structure and ground state.", "The crystal's relaxation moved far from the starting structure.", "The magnetic order is undecided, since the lowest states are too close to rank with confidence."]}, "run_times": {"this_property": ["r²SCAN+rVV10 single point with electric field gradients, 2 runs (10 atoms, spin-polarised): 26 s (972 k-points) and 1.9 min (2,420 k-points) on 16 vCPUs.", "r²SCAN+rVV10 single point (10 atoms, 450 k-points, spin-polarised): 40 s on 16 vCPUs (Intel Xeon).", "Together these used 47 vCPU-minutes."]}}